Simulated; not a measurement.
{"fragment": "Cl", "formula": "Cl", "face": "tetragonal MoSi₂(110)", "about": "Part of a network of reactions for the thermal atomic layer deposition of MoSi2 on itself. The slab was cut from the crystal at rev-vdW-DF2's lattice (a = 3.215, c = 7.867 Å), and is 6.8 Å thick, with its lowest 50% of atoms held and Mo and Si outermost. In rev-vdW-DF2 its surface energy is 8% above that of the lowest face that was tried, (112), at chemical potentials midway between those of the film's equilibria with its two neighbouring solids. In rev-vdW-DF2's tests of this slab with Cl, CO and an adatom, a finer k-mesh than the energies' moved an energy of adsorption by up to 0.005 eV (0.2%), a wider cell (where the site was the same) by 0.007 eV (0.3%), and more held layers by 0.04 eV (2.1%), where the percentages are of those energies' mean size. The film is taken to be this form of the crystal, though it may grow in another, or be amorphous.", "method": "Plane-wave PAW DFT. rev-vdW-DF2 made the structures and vibrations, from starts that learned potentials proposed, and r²SCAN+rVV10, optB88-vdW and RPBE are single points on those structures. optB88-vdW is close kin to rev-vdW-DF2, so their agreement shows little, and RPBE has no dispersion, so it binds large fragments too weakly. A star marks what is adsorbed. Each fragment is alone in its cell on a clean face, where a film that grows is crowded and rough. Energies are electronic, with no zero-point energy unless they say so. The slab is Mo28Si56, with its lowest 42 atoms held, in a cell of 1.25 nm² by 22.5 Å, with a dipole correction. Its k-mesh is 2×2 shifted for structures and 3×3 for energies, which are extrapolated from a Gaussian smearing of 0.2 eV. Each energy had a search for lower electronic states. rev-vdW-DF2's also tested for a magnet, and the other methods have spin only where it found one. Free molecules and solids were relaxed in rev-vdW-DF2 too, in cells and meshes of their own, and each method has one cutoff for them and the slab. Atoms count as bonded within 1.22 times the sum of their covalent radii plus 0.1 Å, and hollows of different stacking aren't told apart. Wavenumbers are with the slab held still, so by the reduced mass the stretch of a bond to one of its atoms is too low, by up to about half where that atom is much the lighter.", "search": "The learned potential PET-MAD relaxed 32 starts, which were made by docking it at random sites. Another learned potential relaxed 48 more starts. DFT relaxed 3 of the proposed structures.", "known_errors": ["Against 9 binding energies of H, O and small molecules on Ru, Rh and Ir, derived from measurements, the mean absolute error was 0.33 eV (29% of the mean size) in rev-vdW-DF2, 0.49 (43%) in r²SCAN+rVV10, 0.33 (29%) in optB88-vdW and 0.29 (25%) in RPBE. In rev-vdW-DF2, all of them were too strong. RPBE's error is mostly that of NH₃ and two alkanes, which it binds too weakly or not at all. In rev-vdW-DF2, 7 differences between them of over 0.2 eV (0.61 on average) were 25% off, and 100% had the right sign. So rev-vdW-DF2 missed our pass mark (0.2 eV and 25%, with differences under 50% off and 85% right in sign). Trends between faces are barely tested. No measured case had a halogen, a precursor or a large ligand, or was on Mo or a compound.", "A random 75 early fragments were searched again, about three times as hard and from another seed. In rev-vdW-DF2 that found a state over 0.1 eV lower (3% of a mean formation energy) in 6 of them, by at most 0.8 eV. The larger ones among them had had about 50 to 65 starts on PET-MAD, where later ones have 112."], "adsorption_energy_eV": {"reaction": "Cl(g) → Cl*", "unpaired_electrons_in_the_gas": 1, "rev-vdW-DF2": -3.73, "r²SCAN+rVV10": -3.75, "optB88-vdW": -3.72, "RPBE": -3.26, "range": "0.49 eV, 14% of their mean size (0.03 eV without RPBE)", "signs": "agree"}, "formation_energy_eV": {"reaction": "HCl(g) → Cl* + 0.5 H2(g)", "rev-vdW-DF2": -1.45, "r²SCAN+rVV10": -1.48, "optB88-vdW": -1.52, "RPBE": -1.06, "range": "0.46 eV, 33% of their mean size (0.07 eV without RPBE)", "signs": "agree"}, "desorption": {"about": "Whole, by detailed balance with an ideal gas, assuming that every collision sticks with no barrier, on 15 sites a nm². It may react sooner. The adsorbate's atoms vibrate harmonically on a rigid slab, with imaginary modes and those under 50 cm⁻¹ raised to that, which understates the entropy of what is loosely bound.", "°C": [200, 300, 400], "rev-vdW-DF2_zero_point_change_on_adsorbing_eV": 0.03, "free_energy_of_adsorption_at_10_Pa_eV": {"rev-vdW-DF2": [-2.76, -2.56, -2.36], "r²SCAN+rVV10": [-2.78, -2.58, -2.38], "optB88-vdW": [-2.75, -2.55, -2.36], "RPBE": [-2.29, -2.09, -1.89]}, "log10_rate_constant_per_s": {"rev-vdW-DF2": [-25.3, -18.4, -13.6], "r²SCAN+rVV10": [-25.4, -18.6, -13.7], "optB88-vdW": [-25.2, -18.4, -13.6], "RPBE": [-20.3, -14.3, -10.1], "range": [5.1, 4.3, 3.6], "range_without_RPBE": [0.2, 0.2, 0.1]}}, "in_rev-vdW-DF2": {"bonded": "Cl to 1 Mo", "bonds_to_the_slab_Å": {"Cl1–Mo(s)": [2.38]}, "bader_charge_e": -0.56, "work_function_eV": {"clean": 4.45, "with_it": 4.86}, "d_band_centre_of_the_bonded_atoms_when_clean_eV": -0.11, "largest_move_of_a_slab_atom_Å": 0.14, "wavenumbers_cm-1": "67 75 274", "structure_Å": "Cl1 0.00 0.00 2.42; Mo(s) 0.00 0.00 0.04"}, "run_times": ["a search for a fragment's poses with the learned potential PET-MAD (85 atoms): 58 s on 16 vCPUs (AMD EPYC).", "relaxations with a learned potential, and not DFT (85 atoms): 3 s on one shared H100.", "rev-vdW-DF2 relaxation of a slab, 4 runs (84 to 85 atoms): 23 to 192 s each on 16 vCPUs (AMD EPYC, Intel Xeon).", "rev-vdW-DF2 single point on a slab, with a search for lower electronic states, 3 runs (84 to 85 atoms): 35 to 324 s each on 16 vCPUs (AMD EPYC, Intel Xeon).", "r²SCAN+rVV10 single point on a slab, with a search for lower electronic states, 2 runs (84 to 85 atoms): 83 to 251 s each on 16 vCPUs (AMD EPYC, Intel Xeon).", "optB88-vdW single point on a slab, with a search for lower electronic states, 2 runs (84 to 85 atoms): 47 to 63 s each on 16 vCPUs (AMD EPYC, Intel Xeon).", "RPBE single point on a slab, with a search for lower electronic states, 2 runs (84 to 85 atoms): 28 to 101 s each on 16 vCPUs (AMD EPYC, Intel Xeon).", "rev-vdW-DF2 force constants of an adsorbate by finite differences in the DFT code (85 atoms): 75 s on 16 vCPUs (AMD EPYC)."]}